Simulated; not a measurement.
{"formula": "BaSrVS4", "space_group": "P2_1/m", "property": "magnetic ordering temperature, exchange couplings and magnons", "method": {"name": "r²SCAN linear response, with a classical Monte Carlo", "program": "The DFT code and UppASD 6.0.2"}, "notes": ["These values belong to the calculated collinear order, which may well not be the real one, and another order would have others.", "The spins are turned slightly, with all the electrons free to relax, and the energy is mapped on E = −Σ J e·e over pairs of unit vectors, so a positive J favours parallel spins.", "The Curie–Weiss temperature is much rougher than an ordering temperature, and can have the wrong sign where couplings compete.", "A coupling's neighbours are the number of such pairs that an atom of its first site has, on average.", "With the same couplings, quantum spins S would have mean-field and Curie–Weiss temperatures (S + 1)/S times as large as these classical ones.", "The remaining notes are on the crystal's structure and ground state.", "r²SCAN+rVV10 can choose the wrong magnetic order, or give one to a crystal that really has none."], "caution": "Some of these results are doubtful; see the notes after them.", "values": {"curie_temperature_K": 40, "mean_field_temperature_K": 53, "curie_weiss_temperature_K": 53, "model_keeps_the_order": true, "magnon_bandwidth_meV": 44, "spin_wave_stiffness_meV_Å2": 162, "exchange_stiffness_pJ_per_m": 0.36, "mean_spins_with_what_they_induce_μB": {"V": 1.0}, "chief_couplings": [{"pair": "V–V", "distance_Å": 5.37, "neighbours": 2, "J_meV": 0.32}, {"pair": "V–V", "distance_Å": 6.08, "neighbours": 4, "J_meV": {"from": 0.51, "to": 2.19}}, {"pair": "V–V", "distance_Å": 6.57, "neighbours": 2, "J_meV": 2.57}, {"pair": "V–V", "distance_Å": 6.71, "neighbours": 2, "J_meV": 0.98}, {"pair": "V–V", "distance_Å": 8.13, "neighbours": 1, "J_meV": 0.31}, {"pair": "V–V", "distance_Å": 8.13, "neighbours": 1, "J_meV": 0.11}, {"pair": "V–V", "distance_Å": 9.39, "neighbours": 4, "J_meV": 0.08}]}, "structure": {"cell": {"a": 6.709, "b": 6.574, "c": 8.678, "beta": 108.63}, "sites": [["Ba", "2e", 0.213, 0.25, 0.4254], ["Sr", "2e", 0.2781, 0.25, 0.9527], ["V", "2e", 0.7135, 0.25, 0.8028], ["S", "2e", 0.8899, 0.25, 0.0634], ["S", "2e", 0.9149, 0.25, 0.6432], ["S", "4f", 0.5073, 0.0054, 0.2546]], "relaxed_in": "r²SCAN+rVV10", "starting_structure": "a calculated one from the Alexandria database"}, "ground_state": {"method": "r²SCAN+rVV10", "program": "dft", "energy_above_hull_meV_per_atom": 41, "magnetic_order": "ferromagnetic", "kind_of_order_is_decided_in_this_method": false}, "notes_on_the_results": {"notes": ["In this calculation it is an insulator, with a gap of 0.16 eV. That is judged on a k-mesh, between whose points so narrow a gap may close.", "All of one atom's couplings add up to: V +13.8 meV. The model fades them out between 7 and 14 Å, and each sum is of the faded ones, though the chief couplings are given whole. Pairs that the crystal's symmetry relates have different couplings in this order, which no Heisenberg model on a rigid lattice would give. One cause may be that the order strains the cell, so that the pairs' lengths differ from those listed by up to 0.05 Å. The couplings are therefore averaged for all but the magnons, and then add up to: V +13.8 meV.", "In the model this order is stable against every small turn, so no spiral, canting or other order lies lower.", "The magnons are from linear spin-wave theory without anisotropy. Their stiffness is the geometric mean of three principal values that run from 80 to 310 meV Å².", "The response is on a k-mesh of 45 points, with a smearing of 0.05 eV. The DFT code warned that this smearing is too wide for a gap on that mesh, so the couplings may be far from those at 0 K.", "The remaining notes are on the crystal's structure and ground state.", "The magnetic order is undecided, since an order that lay near or below parallel spins in rougher runs has no final run on this structure.", "A distortion to a lower symmetry strains the crystal by up to 0.5% and shifts atoms by up to 0.03 Å, which is averaged out in the structure that is given.", "Calculated moments can open a gap as narrow as this crystal's in one that is really a metal, as r²SCAN's do in TaSe₂, though a real gap may also be wider."]}, "run_times": {"this_property": ["r²SCAN single point (28 atoms, 24 k-points, spin-polarised, light settings): 17 s on 16 vCPUs (AMD EPYC).", "r²SCAN single point with exchange couplings (28 atoms, 45 k-points, spin-polarised): 9.1 min on 16 vCPUs (Intel Xeon).", "UppASD, classical Heisenberg Monte Carlo temperature scan with the model's ground state and spin waves (4 spins and 126 couplings per cell, supercells of some thousands of spins): 75 s on 2 vCPUs (AMD EPYC).", "Together these used 2.6 vCPU-hours."]}}